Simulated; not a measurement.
{"formula": "Ti4In5Al", "space_group": "P4/m", "property": "plasma frequency and Fermi velocity", "method": {"name": "r²SCAN", "program": "The DFT code and BoltzTraP2 26.3.1", "known_error": "In our tests on 28 metals, its plasma frequencies missed the measured ones by 13% in the median and were mostly too high, most of all in the magnets Fe and FeSn, at 1.7 and 2.6 times the measured."}, "notes": ["BoltzTraP2 interpolated the bands from 230 irreducible k-points. The sums over the Fermi surface are at 300 K, without spin–orbit coupling. The plasma frequency is Drude's, unscreened. All electrons are taken to have one mean free path λ, which isn't calculated. Correlations that make electrons heavier are left out.", "These are the figures of the magnetic order that is given, and can change much with that order."], "caution": "The crystal's structure or ground state is in some doubt; see the notes after the results.", "values": {"plasma_frequency_eV": 2.55, "rms_fermi_velocity_1e5_m_per_s": 3.02, "resistivity_times_mean_free_path_1e-16_ohm_m2": 25.0, "lowest_plasma_frequency_eV": 1.76, "highest_plasma_frequency_eV": 2.86, "resistivity_times_mean_free_path_along_best_axis_1e-16_ohm_m2": 20.9, "resistivity_times_mean_free_path_along_worst_axis_1e-16_ohm_m2": 40.8}, "structure": {"cell": {"a": 6.672, "c": 4.304}, "sites": [["Ti", "4j", 0.2088, 0.3856, 0], ["In", "1a", 0, 0, 0], ["In", "4k", 0.1136, 0.6812, 0.5], ["Al", "1d", 0.5, 0.5, 0.5]], "relaxed_in": "r²SCAN", "starting_structure": "a calculated one from the Open Quantum Materials Database"}, "ground_state": {"method": "r²SCAN", "program": "dft", "energy_above_hull_meV_per_atom": 65, "magnetic_order": "antiferromagnetic", "kind_of_order_is_decided_in_this_method": false}, "notes_on_the_results": {"notes": ["The plasma frequency is 2.86 eV in the ab plane and 1.76 along c, with a root mean square of 2.55. On their own k-mesh, these sums have 0.52 states per eV and atom at the Fermi level.", "The resistivity times λ is 20.9 × 10⁻¹⁶ Ω m² in the ab plane and 40.8 along c, with a harmonic mean of 25.0.", "The remaining notes are on the crystal's structure and ground state.", "The magnetic order is undecided, since the lowest states are too close to rank with confidence. Only some starts reach its moments, and DFT often gives such a metal moments that the real one lacks, so this one's may not be real."]}, "run_times": {"this_property": ["r²SCAN single point with band energies, 5 runs (20 atoms, 256 k-points, spin-polarised): from 30 s (bands at 35 k-points) to 2.2 min (bands at 320 k-points) on 16 vCPUs, summing to 7.1 min.", "BoltzTraP2, band interpolation and Boltzmann transport, 3 runs (20 atoms, 18 bands): from 3 s (35 irreducible k-points) to 4 s (230 irreducible k-points) on 4 vCPUs (AMD EPYC), summing to 10 s.", "Together these used 1.9 vCPU-hours."]}}